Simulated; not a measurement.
{"formula": "SrPd2InSn", "space_group": "P2_1/m", "property": "relaxed structure and formation energy", "method": {"name": "r²SCAN", "program": "dft", "known_error": "On alloys and other crystals with few anions or none in our tests, it missed measured formation enthalpies by 0.05 eV per atom and volumes by 1.5% on average. Its competing phases and elements may have used any of our builds. Put on one zero, their energies agreed within 0.13 meV per atom in nine of ten, but about one magnetic run in fifty ended in another state."}, "notes": ["The values with spin–orbit coupling rest on a further run, with no atom moved. All the others leave it out.", "The hull is built from a list of measured and predicted phases of these elements, in the same method. Most of those were relaxed by a learned potential and then loosely by DFT, which in a few left the potential's cell as it was.", "In our tests the cohesive energies of 22 transition metals missed by 0.4 eV per atom on average, and a compound carries its elements' errors in proportion.", "The states at the Fermi level are averaged over about 0.1 eV.", "A label such as Pd1 counts that element's sites, in the structure's order.", "Our list of phases has no other structure of this formula, so none was compared.", "r²SCAN puts grey tin, the reference for Sn, about 0.1 eV per atom too far below white tin, the metal (against the real difference in Mehl et al., arXiv:2010.07168). So a metal's formation energy can be about 0.1 eV too high for each Sn atom, as our fit to measured intermetallics also finds, with a wide scatter. That changes its energy above the hull only where elemental Sn is a competing phase."], "structure": {"cell": {"a": 4.71, "b": 4.67, "c": 10.632, "beta": 91.43}, "sites": [["Sr", "2e", 0.2407, 0.25, 0.241], ["Pd", "2e", 0.2604, 0.25, 0.6335], ["Pd", "2e", 0.7876, 0.25, 0.0004], ["In", "2e", 0.7527, 0.25, 0.5007], ["Sn", "2e", 0.2777, 0.25, 0.8815]], "relaxed_in": "r²SCAN", "before_relaxation": {"source": "a calculated one from the Open Quantum Materials Database", "space_group": "P2_1/m", "cell": {"a": 4.841, "b": 4.696, "c": 10.503, "beta": 92.51}, "sites": [["Sr", "2e", 0.2338, 0.25, 0.2416], ["Pd", "2e", 0.2687, 0.25, 0.6347], ["Pd", "2e", 0.8091, 0.25, 0], ["In", "2e", 0.7556, 0.25, 0.5025], ["Sn", "2e", 0.2971, 0.25, 0.8865]]}}, "values": {"formation_energy_eV_per_atom": -0.732, "energy_above_hull_meV_per_atom": 0, "cohesive_energy_eV_per_atom": 3.86, "band_gap_eV": 0.0, "states_at_fermi_level_per_eV_per_atom": 0.55, "unenhanced_sommerfeld_coefficient_mJ_per_K2_per_mol_of_atoms": 1.31, "density_g_per_cm3": 7.59, "volume_Å3_per_atom": 23.38, "magnetic_order": "none", "formation_energy_with_spin_orbit_eV_per_atom": -0.73, "band_gap_with_spin_orbit_eV": 0.0, "states_at_fermi_level_with_spin_orbit_per_eV_per_atom": 0.55, "dimensions_of_bonding": 3, "is_polar": false, "nearest_neighbours_Å": {"Pd–Sn": 2.64, "Pd–In": 2.74, "Sr–Pd": 3.29}, "neighbours": {"Sr": "8 Pd at 3.29 to 3.67 Å, 4 Sn (2 at 3.53 and 2 at 3.60 Å) and 4 In (2 at 3.60, 1 at 3.62 and 1 at 3.64 Å) [1 more Sn at 3.83 Å]", "Pd1": "1 Sn at 2.64 Å, 4 In (2 at 2.74 and 2 at 2.75 Å) and 4 Sr (2 at 3.55 and 2 at 3.60 Å)", "Pd2": "4 Sn (1 at 2.66, 2 at 2.67 and 1 at 2.69 Å), 2 Pd at 3.08 Å and 4 Sr (1 at 3.29, 2 at 3.47 and 1 at 3.67 Å) [2 more Pd at 3.58 Å]", "In": "4 Pd (2 at 2.74 and 2 at 2.75 Å), 4 In (2 at 3.30 and 2 at 3.33 Å) and 4 Sr (2 at 3.60, 1 at 3.62 and 1 at 3.64 Å) [distorted cuboctahedron]", "Sn": "5 Pd at 2.64 to 2.69 Å and 4 Sr (2 at 3.53 and 2 at 3.60 Å) [1 more Sr at 3.83 Å]"}, "shortest_distances_of_other_pairs_Å": {"Sn–Sn": 3.99}, "lowest_mixture_of_other_formulas": [{"formula": "Sr2Pd4InSn3", "space_group": "P-4m2", "share_of_atoms": 0.667, "formation_energy_eV_per_atom": -0.743, "structure_is_from": "Alexandria"}, {"formula": "SrPd3In2", "space_group": "P6mm", "share_of_atoms": 0.2, "formation_energy_eV_per_atom": -0.719, "structure_is_from": "our own calculations"}, {"formula": "SrPdIn2", "space_group": "Cmcm", "share_of_atoms": 0.133, "formation_energy_eV_per_atom": -0.697, "structure_is_from": "the Materials Project"}], "energy_above_that_mixture_meV_per_atom": 0}, "notes_on_the_results": {"notes": ["DFT reaches this structure both by itself and after a learned potential has taken the relaxation's first steps. No distortion of lower symmetry was looked for, except any that an order of spins or orbitals brings, so the crystal may be unstable against one.", "The formation energy is relative to fcc Sr (ferromagnetic in r²SCAN, unlike the real metal; the moments lower that metal by about 8 meV per Sr atom), fcc Pd (ferromagnetic in r²SCAN, unlike the real metal; the moments lower that metal by about 10 meV per Pd atom), tetragonal In and grey Sn.", "No lower state came from starting with parallel or opposed spins."]}, "run_times": {"relaxation_and_ground_state": ["The learned potential PET-MAD, first guess at the structure, which DFT may not use (10 atoms): 13 s on 4 vCPUs (AMD EPYC).", "r²SCAN single point, 3 runs (10 atoms): from 10 s (128 k-points, light settings) to 18 s (50 k-points, spin-polarised) on 4 vCPUs (AMD EPYC), summing to 43 s.", "r²SCAN single point, 8 runs (spin-polarised, light settings): from 9 s (10 atoms, 128 k-points) to 18 s (20 atoms, 64 k-points) on 16 vCPUs (AMD EPYC), summing to 99 s.", "r²SCAN relaxation, 4 runs (10 atoms): from 12 s (60 k-points, 6 steps) to 30 s (384 k-points, 8 steps) on 16 vCPUs (AMD EPYC), summing to 84 s.", "r²SCAN single point with band energies (10 atoms, 196 k-points, bands at 283 k-points): 17 s on 16 vCPUs (AMD EPYC).", "r²SCAN single point with density of states (10 atoms, 72 k-points, 576-point k-mesh for the density of states): 19 s on 16 vCPUs (AMD EPYC).", "r²SCAN+SOC single point with density of states (10 atoms, 72 k-points, 576-point k-mesh for the density of states): 46 s on 16 vCPUs (AMD EPYC).", "Together these used 74 vCPU-minutes."]}}